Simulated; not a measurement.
{"material": "amorphous Si₃N₄", "defect": "interstitial Ni", "method": "These results are calculated by density functional theory, in the hybrid HSE06 unless a key names another functional. The film is modelled by 6 periodic cells, with no surface, which were chosen from 32 for a low energy, a wide gap and few dangling bonds. First learned NEP potentials quenched them from the melt at about 20 K/ps and a chosen density, with springs against gas molecules, and the learned PET-MAD-S 1.6 annealed those. r²SCAN then aged each by keeping whichever of over 100 local disturbances lowered it, and r²SCAN+rVV10 relaxed it to zero stress. Plain r²SCAN then relaxed its atoms once more. Each site is a random hollow of a cell. The film only relaxes about the defect, and isn't melted or annealed with it, so an impurity that was there during growth may be bonded otherwise. The search can move the defect by a bond or more, and to another place at each charge. Our plane-wave PAW DFT code relaxed each charge at fixed volume and spin, first in r²SCAN (500 eV) from distorted starts and from the neighbouring charges' structures, and then in HSE06 (450 eV) from the best of those, at Γ. Spin–orbit coupling and zero-point motion are left out. Charged cells have Kumagai and Oba's correction, and vertical levels that of Gake et al., both in our own code, with the film's dielectric constants from perturbation theory in r²SCAN, at Γ in one to three of its cells.", "known_error": "In our tests, mostly on vacancies, H and main-group guests in oxides and nitrides, a site's thermodynamic level in HSE06 moved by 0.05 eV in VASP at the same structures (root mean square), by 0.2 in a cell four times as large, and by 0.2 with 60% more starts, which moved a mean of six sites by 0.1. Most hardly moved, and a few by 1 eV or more. Those starts moved HSE06's vertical levels by 0.4 eV, and formation energies in both HSE06 and r²SCAN by 0.2, apart from two sites in Si₃N₄. Where we compared them, HSE06's gaps of such cells lay from about 1.5 eV under measured ones (SiO₂ and AlN) to about 1 over (Nb₂O₅), so whether a level near an edge is in a real film's gap isn't settled.", "check_against_measurements": "We found no measured level of an identified defect in an amorphous nitride. In HSE06, eleven vertical levels in amorphous oxides were 0.9 eV from measured absorption, photoemission and detrapping energies (root mean square), which misses our bar of 0.6, though an absorption also has the attraction that these leave out. The error in a change was 1.2 eV, against 2.1 for predicting none. HSE06's thermodynamic levels in two silicate glasses failed against redox potentials in melts: under 80% of pairs were in order, and changes were worse than predicting none. A melt compensates each charge and these cells don't, and the errors follow the defect's charge, by about 1 eV for each unit.", "warnings": [], "definitions": "A level is the Fermi level at which two relaxed charges are equal in energy, whatever barrier lies between them. A vertical level keeps the atoms of its first charge, and has no attraction between electron and hole. Each method's edges are its own highest filled and lowest empty levels of the same cell with nothing added. They can be tail states, and they and the film's own traps can lie on the miscoordinated atoms that a fast quench leaves. U is the level at which a charge gains an electron less that at which it loses one. It is given only at sites where every carrier is on or beside the defect, and the spin on the Ni changes in both steps with no bond between anions made or broken, so its mean needn't be the difference of the mean levels. A carrier counts as spread if under about half of it lies in a sphere of 15 atoms' volume. So small a cell can't hold a shallow, hydrogen-like state. A state with no unpaired electron is spin-restricted. Each method has its own state of each charge, which is the lowest that it found, except that one with a spread carrier has to be 0.7 eV lower to count, and one with a carrier trapped elsewhere 0.5 eV. Charges that weren't tried can be lower, as the film itself can trap further carriers. A bond is any contact within 0.45 Å of the covalent radii's sum that no third atom bridges at over 80°. Formation energies have the Fermi level at the method's own valence edge, and exchange atoms with fcc Ni. They leave out what the glass itself gained, where undoing the defect shows a gain. If the Ni held all the change, its formal valence would be the charge. An atom's spin or share is that in its Voronoi cell.", "charges_tried": ["+3", "+2", "+1", "0"], "charges_left_out_as_too_large_for_the_cell": ["+4"], "site": "1 of 6", "place_angstrom": [8.76, 8.94, 1.8], "the_host_cells_atoms_by_number_of_bonds_in_r2scan": {"N": {"2": 2, "3": 59, "4": 3}, "Si": {"4": 47, "5": 1}}, "structure_before_relaxing_made_from_the_r2scan_host": {"lattice_angstrom": [[10.575, -0.064, 0.261], [-0.064, 10.598, 0.263], [0.263, 0.264, 11.013]], "positions_angstrom": {"N1": [5.86, 10.84, 11.1], "N2": [1.04, 10.21, 10.11], "N3": [1.37, 6.85, 0.72], "N4": [6.43, 2.37, 1.78], "N5": [6.8, 9.66, 8.43], "N6": [8.39, 6.2, 10.45], "N7": [9.11, 1.7, 3.11], "N8": [3.41, 5.21, 10.64], "N9": [2.42, 2.71, 6.55], "N10": [6.67, 8.37, 11.04], "N11": [2.14, 8.82, 8.37], "N12": [4.31, 4.57, 7.54], "N13": [10.57, 7.93, 3.21], "N14": [2.46, 6.14, 8.75], "N15": [5.8, 4.85, 0.33], "N16": [7.61, 4.13, 3.67], "N17": [10.26, 10.36, 1.89], "N18": [6.0, 1.8, 7.98], "N19": [4.03, 0.7, 6.29], "N20": [7.78, 2.88, 6.27], "N21": [1.61, 2.52, 3.01], "N22": [7.38, 2.46, 10.07], "N23": [0.66, 5.0, 5.82], "N24": [8.38, 9.47, 3.97], "N25": [6.26, 0.21, 5.34], "N26": [8.85, 6.24, 7.53], "N27": [10.48, 2.3, 5.57], "N28": [8.78, 1.52, 8.12], "N29": [8.35, 6.68, 4.36], "N30": [3.2, 0.76, 8.81], "N31": [2.04, 1.33, 0.42], "N32": [7.31, 10.53, 1.84], "N33": [10.16, 8.44, 5.83], "N34": [1.06, 0.19, 6.83], "N35": [1.49, 5.61, 3.24], "N36": [4.04, 6.52, 1.69], "N37": [0.43, 5.0, 10.42], "N38": [5.37, 7.15, 4.33], "N39": [10.44, 2.09, 10.45], "N40": [3.53, 3.65, 1.97], "N41": [6.86, 6.54, 2.11], "N42": [10.54, 3.8, 8.13], "N43": [7.3, 8.27, 6.18], "N44": [0.49, 6.99, 7.58], "N45": [6.46, 5.39, 5.93], "N46": [9.54, 5.72, 2.01], "N47": [3.12, 4.54, 4.73], "N48": [3.68, 8.89, 10.78], "N49": [2.29, 3.32, 9.22], "N50": [8.63, 10.54, 10.34], "N51": [7.07, 4.43, 8.45], "N52": [9.64, 9.11, 8.41], "N53": [4.94, 8.86, 2.1], "N54": [4.69, 2.59, 10.42], "N55": [8.99, 0.14, 5.95], "N56": [4.15, 0.78, 2.23], "N57": [5.3, 2.98, 5.49], "N58": [2.66, 7.0, 5.89], "N59": [3.76, 9.32, 4.57], "N60": [6.28, 6.78, 8.38], "N61": [2.3, 9.06, 2.24], "N62": [4.75, 8.52, 6.75], "N63": [8.3, 3.71, 0.99], "N64": [0.56, 10.64, 4.13], "Si65": [5.8, 1.62, 9.67], "Si66": [0.72, 9.53, 2.73], "Si67": [7.63, 9.87, 5.49], "Si68": [2.42, 4.09, 3.21], "Si69": [3.72, 9.75, 2.94], "Si70": [4.95, 8.96, 0.35], "Si71": [2.12, 7.3, 7.59], "Si72": [2.7, 9.78, 9.67], "Si73": [0.77, 0.85, 11.01], "Si74": [4.17, 4.9, 0.93], "Si75": [7.39, 2.81, 8.03], "Si76": [10.58, 10.13, 5.98], "Si77": [6.89, 6.89, 5.23], "Si78": [8.92, 1.62, 9.87], "Si79": [9.34, 8.07, 4.35], "Si80": [0.84, 3.38, 6.35], "Si81": [9.26, 5.02, 0.46], "Si82": [5.87, 5.29, 7.54], "Si83": [10.4, 5.42, 7.49], "Si84": [5.35, 7.23, 2.63], "Si85": [7.79, 5.95, 8.82], "Si86": [7.97, 2.89, 2.5], "Si87": [0.63, 3.56, 9.45], "Si88": [6.81, 3.87, 5.22], "Si89": [6.26, 8.34, 7.6], "Si90": [1.91, 5.74, 4.95], "Si91": [9.7, 7.76, 7.34], "Si92": [5.56, 1.5, 6.33], "Si93": [8.32, 10.19, 8.65], "Si94": [6.71, 3.36, 0.37], "Si95": [8.81, 0.06, 2.5], "Si96": [3.34, 4.7, 8.97], "Si97": [7.46, 9.94, 11.36], "Si98": [8.1, 5.7, 3.0], "Si99": [3.16, 2.06, 9.98], "Si100": [0.45, 6.52, 2.19], "Si101": [6.74, 6.39, 0.4], "Si102": [1.89, 6.0, 10.43], "Si103": [9.05, 1.78, 6.37], "Si104": [2.88, 2.01, 1.82], "Si105": [3.81, 3.69, 6.05], "Si106": [0.2, 1.76, 3.68], "Si107": [4.66, 10.0, 5.84], "Si108": [2.61, 1.06, 7.12], "Si109": [0.65, 9.73, 8.48], "Si110": [2.79, 7.73, 1.17], "Si111": [4.08, 7.78, 5.33], "Si112": [5.81, 0.81, 1.54], "Ni113": [8.76, 8.94, 1.8]}}, "gap_in_hse06_ev": 4.44, "gap_in_r2scan_ev": 3.48, "levels": [{"charges": "+3/+2", "above_valence_edge_in_hse06_ev": -0.03, "below_conduction_edge_in_hse06_ev": 4.47, "above_valence_edge_in_r2scan_ev": -0.46, "notes_on_hse06": ["Here it lies below the valence edge, so charge +3 is at best metastable.", "Here a carrier lies mainly on the film's atoms beyond the defect's first neighbours at charge +3, in a trap that the film has anyway or that the defect made."]}, {"charges": "+2/+1", "above_valence_edge_in_hse06_ev": 1.09, "below_conduction_edge_in_hse06_ev": 3.35, "above_valence_edge_in_r2scan_ev": 0.45}, {"charges": "+1/0", "above_valence_edge_in_hse06_ev": 2.21, "below_conduction_edge_in_hse06_ev": 2.23, "above_valence_edge_in_r2scan_ev": 1.3}], "vertical_levels": [{"from_charge": "+2", "to_charge": "+1", "above_valence_edge_in_hse06_ev": 1.83, "below_conduction_edge_in_hse06_ev": 2.6}, {"from_charge": "+1", "to_charge": "+2", "above_valence_edge_in_hse06_ev": 0.38, "below_conduction_edge_in_hse06_ev": 4.06}, {"from_charge": "0", "to_charge": "+1", "above_valence_edge_in_hse06_ev": -0.01, "below_conduction_edge_in_hse06_ev": 4.44, "notes_on_hse06": ["Here it lies within the valence band."]}], "u_by_charge_in_hse06_ev": {"+1": 1.12}, "states_in_hse06": [{"charge": "+3", "unpaired_electrons": 1, "carriers": "some trapped elsewhere in the film", "formation_energy_in_r2scan_ev": 0.33, "correction_included_in_hse06_ev": 2.21, "bonds_of_the_added_Ni": "N at 1.91, N at 2.10, N at 2.15, N at 2.25 Å", "atoms_with_most_spin": [{"atom": "Ni113", "spin": 1.66}, {"atom": "N14", "spin": -0.49, "from_the_added_atom_angstrom": 7.2, "bonds": "Si at 1.75, Si at 1.77, Si at 1.77 Å"}, {"atom": "N8", "spin": -0.36, "from_the_added_atom_angstrom": 6.1, "bonds": "Si at 1.70, Si at 1.75, Si at 1.75 Å"}], "other_minima": [{"uncorrected_energy_over_this_in_hse06_ev": 0.0, "unpaired_electrons": 3}, {"uncorrected_energy_over_this_in_hse06_ev": 0.2, "unpaired_electrons": 1}], "unpaired_electrons_tried_in_either_method": [1, 3], "starts": {"HSE06": 4, "r²SCAN": 22}, "largest_force_ev_per_angstrom": 0.019, "relaxed_positions_of_atoms_that_moved_over_0.15_angstrom": {"N1": [5.84, 10.78, 10.9], "N5": [6.99, 9.55, 8.48], "N10": [6.55, 8.32, 10.98], "N32": [7.27, 10.63, 1.97], "N50": [8.58, 10.53, 10.16], "N55": [8.94, 0.08, 6.12], "Si93": [8.55, 10.34, 8.31], "Si97": [7.14, 9.72, 10.18], "Ni113": [7.18, 8.73, 2.17]}}, {"charge": "+2", "unpaired_electrons": 2, "carriers": "on or beside the defect", "lowest_of_the_charges_tried_at_fermi_levels": "below 1.09 eV", "formation_energy_in_r2scan_ev": -0.13, "correction_included_in_hse06_ev": 1.22, "bonds_of_the_added_Ni": "N at 1.91, N at 2.11, N at 2.14, N at 2.25 Å", "atoms_with_most_spin": [{"atom": "Ni113", "spin": 1.65}], "other_minima": [{"uncorrected_energy_over_this_in_hse06_ev": 0.18, "unpaired_electrons": 2}, {"uncorrected_energy_over_this_in_hse06_ev": 0.25, "unpaired_electrons": 0}], "unpaired_electrons_tried_in_either_method": [0, 2], "starts": {"HSE06": 5, "r²SCAN": 28}, "largest_force_ev_per_angstrom": 0.015, "relaxed_positions_of_atoms_that_moved_over_0.15_angstrom": {"N1": [5.86, 10.76, 10.89], "N5": [6.99, 9.55, 8.48], "N10": [6.56, 8.3, 10.98], "N32": [7.27, 10.62, 1.96], "N50": [8.59, 10.53, 10.15], "N55": [8.93, 0.1, 6.11], "Si84": [5.24, 7.12, 2.67], "Si93": [8.54, 10.36, 8.31], "Si97": [7.15, 9.71, 10.18], "Ni113": [7.17, 8.73, 2.16]}}, {"charge": "+1", "unpaired_electrons": 1, "carriers": "on or beside the defect", "lowest_of_the_charges_tried_at_fermi_levels": "above 1.09 eV and below 2.21 eV", "formation_energy_in_r2scan_ev": 0.32, "correction_included_in_hse06_ev": 0.37, "bonds_of_the_added_Ni": "N at 1.95, N at 2.14, N at 2.17, N at 2.29 Å", "atoms_with_most_spin": [{"atom": "Ni113", "spin": 0.91}], "other_minima": [{"uncorrected_energy_over_this_in_hse06_ev": 0.35, "unpaired_electrons": 1}], "unpaired_electrons_tried_in_either_method": [1, 3], "starts": {"HSE06": 2, "r²SCAN": 20}, "largest_force_ev_per_angstrom": 0.007, "relaxed_positions_of_atoms_that_moved_over_0.15_angstrom": {"N1": [5.82, 10.64, 10.67], "N4": [6.4, 2.56, 1.9], "N5": [7.04, 9.51, 8.42], "N10": [6.49, 8.22, 10.88], "N32": [7.16, 10.68, 2.07], "N50": [8.56, 10.51, 10.14], "N55": [8.94, 0.1, 6.12], "Si93": [8.56, 10.35, 8.3], "Si97": [7.12, 9.64, 10.12], "Si112": [5.85, 1.0, 1.9], "Ni113": [7.2, 8.74, 2.32]}}, {"charge": "0", "unpaired_electrons": 2, "carriers": "on or beside the defect", "lowest_of_the_charges_tried_at_fermi_levels": "above 2.21 eV", "formation_energy_in_r2scan_ev": 1.62, "bonds_of_the_added_Ni": "N at 2.08, N at 2.22, Si at 2.34 Å", "atoms_with_most_spin": [{"atom": "Ni113", "spin": 1.57}, {"atom": "Si97", "spin": 0.13, "from_the_added_atom_angstrom": 2.3, "bonds": "N at 1.72, N at 1.81, N at 1.82, Ni at 2.34 Å"}], "other_minima": [{"uncorrected_energy_over_this_in_hse06_ev": 0.18, "unpaired_electrons": 2}, {"uncorrected_energy_over_this_in_hse06_ev": 0.56, "unpaired_electrons": 0}], "unpaired_electrons_tried_in_either_method": [0, 2], "starts": {"HSE06": 3, "r²SCAN": 24}, "largest_force_ev_per_angstrom": 0.02, "relaxed_positions_of_atoms_that_moved_over_0.15_angstrom": {"N1": [5.64, 11.03, 11.09], "N54": [4.61, 2.82, 10.18], "Si70": [5.08, 9.1, 0.29], "Si97": [8.07, 9.46, 11.58], "Ni113": [10.04, 8.56, 0.82]}}]}